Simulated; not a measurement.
{"formula": "KLi4NbO5", "space_group": "P-1", "property": "effective masses", "method": {"name": "r²SCAN without spin–orbit coupling or phonons, as the bare bands' conductivity masses, averaged over each edge's carriers at 300 K", "program": "The DFT code and BoltzTraP2 26.3.1"}, "notes": ["A carrier's mass is the harmonic mean over directions.", "The distance to the next band is the least at one k-point, among the states within 0.1 eV of the edge.", "Values are capped at 50 mₑ. A heavier mass is only rough, and the interpolation's noise can make it far too light.", "Coordinates of k are in the reciprocal axes of the conventional cell.", "The remaining notes are on the crystal's structure and ground state.", "In a wide-gap oxide of Ti, V, Nb, Ta, Mo or W, the gap in r²SCAN is typically 0 to 15% below the measured edge of absorption, by our tests."], "caution": "Some of these results are doubtful; see the notes after them.", "values": {"electron_mass_mₑ": 6.2, "electron_masses_by_direction_mₑ": {"at 15° from [110]": 3.4, "at 23° from [1−1−1]": 7.6, "at 17° from [01−1]": 16}, "electron_density_of_states_mass_mₑ": 12, "effective_density_of_conduction_states_at_300_K_per_cm3": 9.8e+20, "conduction_bottom_at": "near k = (0.07, 0.53, −0.16)", "distance_to_the_next_conduction_band_eV": 0.0, "hole_mass_mₑ": 3.5, "hole_masses_by_direction_mₑ": {"at 3° from a": 1.3, "at 15° from the normal to the ac plane": 19, "at 18° from c": "over 50"}, "hole_density_of_states_mass_mₑ": 7.7, "effective_density_of_valence_states_at_300_K_per_cm3": 5.3e+20, "valence_top_at": "near k = (0.02, −0.13, 0.34)", "distance_to_the_next_valence_band_eV": 0.03}, "structure": {"cell": {"a": 5.774, "b": 5.886, "c": 8.212, "alpha": 88.22, "beta": 79.08, "gamma": 60.74}, "sites": [["K", "2i", 0.1139, 0.237, 0.0829], ["Li", "2i", 0.0952, 0.6107, 0.4159], ["Li", "2i", 0.1603, -0.0018, 0.3788], ["Li", "2i", 0.3859, 0.6637, 0.1142], ["Li", "2i", 0.4079, 0.3956, 0.602], ["Nb", "2i", 0.3558, 0.9396, 0.6988], ["O", "2i", 0.0221, 0.8158, 0.2257], ["O", "2i", 0.2408, 0.7562, 0.553], ["O", "2i", 0.2799, 0.2351, 0.4659], ["O", "2i", 0.424, 0.7125, 0.869], ["O", "2i", 0.474, 0.1649, 0.7785]], "relaxed_in": "r²SCAN", "starting_structure": "a calculated one from the Materials Project"}, "ground_state": {"method": "r²SCAN", "program": "dft", "energy_above_hull_meV_per_atom": 0, "magnetic_order": "none"}, "notes_on_the_results": {"notes": ["Holes, whose edge lies at a point near k = (0.02, −0.13, 0.34): 1.26 mₑ at 3° from a, 18.7 at 15° from the normal to the ac plane and 55 at 18° from c, with a harmonic mean of 3.48. Their density-of-states mass, with all bands and valleys, is 7.67 mₑ. At the edge's own wavevector, the next band lies 0.11 eV lower. Among the states within 0.1 eV of the edge, that vertical distance falls to about 0.03 eV."], "on_the_method": {"known_error": "We have no test on bands as narrow as its electrons' and holes', whose masses depend strongly on the functional, and whose real carriers often hop as small polarons."}}, "run_times": {"this_property": ["r²SCAN single point with band energies, 5 runs (22 atoms, 48 k-points): from 12 s (bands at 123 k-points) to 20 s (bands at 320 k-points) on 16 vCPUs (AMD EPYC), summing to 80 s.", "r²SCAN single point with band energies (22 atoms, 48 k-points, bands at 2 k-points): 12 s on 4 vCPUs (AMD EPYC).", "BoltzTraP2, band interpolation and Boltzmann transport (22 atoms, 10 bands, 656 irreducible k-points): 21 s on 4 vCPUs (AMD EPYC).", "Together these used 24 vCPU-minutes."]}}